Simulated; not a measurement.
{"formula": "Ca3Pd7Al2", "space_group": "R-3m", "property": "optical response and colour of a metal", "method": {"name": "r²SCAN", "program": "dft", "known_error": "In our tests on 21 metals, its reflectance near 633 nm missed the measured one by 4 percentage points in the median, but by 19 to 28 in copper, TiN and AuAl₂, and in an earlier test by 38 in VN."}, "notes": ["The spectrum is that of independent particles, without local fields or spin–orbit coupling. The free electrons' damping isn't calculated, but taken as 0.1 eV. The transitions between bands are smeared by 0.1 eV, and their lifetimes, which would smooth peaks and dips, are left out.", "A reflectance is a flat surface's at normal incidence, and the colour is that of its mirror reflection in daylight. They and ε are means over polarisations. The film is free-standing and has that mean ε, and the sunlight is AM1.5G. The sphere is far smaller than the wavelength, and a value for a range is a mean over photon energy.", "The lowest plasmon is taken as the first energy at which ε₁ rises through zero with an ε₂ under 2, or under 5 if that zero is sharp. The strongest peak of energy loss can lie far higher. Over 8 eV ε₁ often grazes zero, so the plasmon can be many eV wide, and another zero could have counted. Its energy hasn't been tested against measurement."], "values": {"unscreened_plasma_energy_of_free_electrons_eV": 3.54, "least_unscreened_plasma_energy_over_polarisations_eV": 3.09, "polarisation_of_plasmon_and_onset": "along c", "lowest_plasmon_eV": 8.15, "interband_onset_eV": null, "reflectance_percent": {"450 nm": 54, "550 nm": 59, "633 nm": 63, "650 nm": 64}, "permittivity_at_633_nm": {"ε1": -8.2, "ε2": 15}, "interband_ε2": {"0.5 eV": 79, "0.75 eV": 71, "1 eV": 36, "1.25 eV": 29, "1.5 eV": 22, "2 eV": 14, "3 eV": 8.4, "5 eV": 4.8}, "plasmonic_quality_−ε1/ε2_at_633_nm": 0.55, "colour_CIELAB": {"L*": 81, "a*": 2, "b*": 5, "C*": 5}, "sunlight_absorbed_by_an_opaque_piece_percent": 36, "daylight_through_a_10_nm_film_percent": 32, "width_of_hyperbolic_range_eV": 0.0, "absorption_of_a_small_sphere_in_water_um2_per_um3": {"400 to 700 nm": 23, "700 to 1350 nm": 4.9}, "mean_interband_ε2_from_800_to_2500_nm": 45}, "structure": {"cell": {"a": 5.557, "c": 24.74}, "sites": [["Ca", "3a", 0, 0, 0], ["Ca", "6c", 0, 0, 0.1403], ["Pd", "3b", 0, 0, 0.5], ["Pd", "18h", 0.1665, 0.8335, 0.2563], ["Al", "6c", 0, 0, 0.3332]], "relaxed_in": "r²SCAN", "starting_structure": "a guess, made by putting other elements into another crystal's structure, and relaxing or resizing it with learned potentials"}, "ground_state": {"method": "r²SCAN", "program": "dft", "energy_above_hull_meV_per_atom": 0, "magnetic_order": "none"}, "notes_on_the_results": {"notes": ["The free electrons' plasma energy is 3.54 eV (3.1 across c and 4.3 along c). The plasmon is given for light polarised along c, where the crystal conducts best. With the transitions between bands, the lowest plasmon lies at 8.15 eV, where that polarisation's ε₁ rises through zero and ε₂, with the free electrons' part, is 1.7.", "For light polarised along c, the ε₂ of the transitions between bands is already over 1 at 0.3 eV, the lowest energy that is looked at, so no onset is given. A clear window, in which it stays under 1 just above the plasmon, is looked for only where the plasmon lies under 5 eV.", "At 633 nm, by axis, ε is −5.7 + 16i across c and −13 + 12i along c. Depending on the polarisation, it reflects 58% across c and 72% along c, a contrast of 14 points.", "The absorption of a small sphere of it in water has no strong, clear peak between 0.5 and 5 eV, but rises to 82 μm² per μm³ by 5 eV. The sphere's plasmon needs ε₁ near −3.5 and a small ε₂.", "From 7.66 eV to 8 eV, the highest that is looked at, ε₁ is negative for one polarisation and positive for another, and that is the widest of several such stretches. But to count as hyperbolic it has to be larger in size than ε₂ in both, and no such range is 0.05 eV wide. Within that stretch it comes nearest at 7.92 eV, where ε is 0.26 + 2.4i across c and −0.20 + 1.8i along c."]}, "run_times": {"this_property": ["r²SCAN single point with independent-particle optics (12 atoms, 320 k-points, 197 bands, k·p interpolation between the k-points): 2.9 min on 4 vCPUs (AMD EPYC)."]}}